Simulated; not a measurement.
{"formula": "La3Mg3IrIn2", "space_group": "P-62m", "property": "plasma frequency and Fermi velocity", "method": {"name": "r²SCAN", "program": "The DFT code and BoltzTraP2 26.3.1", "known_error": "In our tests on 28 metals, its plasma frequencies missed the measured ones by 13% in the median and were mostly too high, most of all in the magnets Fe and FeSn, at 1.7 and 2.6 times the measured."}, "notes": ["BoltzTraP2 interpolated the bands from 190 irreducible k-points. The sums over the Fermi surface are at 300 K, without spin–orbit coupling. The plasma frequency is Drude's, unscreened. All electrons are taken to have one mean free path λ, which isn't calculated. Correlations that make electrons heavier are left out.", "These are the figures of the magnetic order that is given, and can change much with that order."], "caution": "The crystal's structure or ground state is in some doubt; see the notes after the results.", "values": {"plasma_frequency_eV": 2.18, "rms_fermi_velocity_1e5_m_per_s": 2.13, "resistivity_times_mean_free_path_1e-16_ohm_m2": 25.5, "lowest_plasma_frequency_eV": 2.06, "highest_plasma_frequency_eV": 2.24, "resistivity_times_mean_free_path_along_best_axis_1e-16_ohm_m2": 23.7, "resistivity_times_mean_free_path_along_worst_axis_1e-16_ohm_m2": 30.4, "spin_polarisation_of_current_percent": 8}, "structure": {"cell": {"a": 7.547, "c": 4.918}, "sites": [["La", "3f", 0.3764, 0, 0], ["Mg", "3g", 0.7744, 0, 0.5], ["Ir", "1a", 0, 0, 0], ["In", "2d", "1/3", "2/3", 0.5]], "relaxed_in": "r²SCAN", "starting_structure": "a calculated one from the Open Quantum Materials Database"}, "ground_state": {"method": "r²SCAN", "program": "dft", "energy_above_hull_meV_per_atom": 43, "magnetic_order": "ferromagnetic", "kind_of_order_is_decided_in_this_method": false}, "notes_on_the_results": {"notes": ["The plasma frequency is 2.24 eV in the ab plane and 2.06 along c, with a root mean square of 2.18.", "The resistivity times λ is 23.7 × 10⁻¹⁶ Ω m² in the ab plane and 30.4 along c, with a harmonic mean of 25.5.", "The mean plasma frequency is 1.60 eV for the majority spin and 1.48 eV for the minority spin, which add in squares. In these sums the two spins have 0.46 and 0.62 states per eV and atom, with root-mean-square velocities of 2.39 and 1.92 × 10⁵ m/s. With one relaxation time, the current's spin polarisation is 8%, in favour of the majority spin.", "The remaining notes are on the crystal's structure and ground state.", "DFT often gives a metal weak moments that the real one lacks, so this one's may not be real."]}, "run_times": {"this_property": ["r²SCAN single point with band energies, 5 runs (9 atoms, 490 k-points, spin-polarised): from 28 s (bands at 42 k-points) to 59 s (bands at 320 k-points) on 16 vCPUs (AMD EPYC), summing to 3.8 min.", "BoltzTraP2, band interpolation and Boltzmann transport, 3 runs (9 atoms, 12 bands): from 6 s (42 irreducible k-points) to 6 s (190 irreducible k-points) on 4 vCPUs (AMD EPYC), summing to 18 s.", "Together these used 62 vCPU-minutes."]}}